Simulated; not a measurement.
{"formula": "MnNbOF5·4H2O", "space_group": "P2_1", "property": "electric field gradients and quadrupole couplings", "method": {"name": "r²SCAN+U+rVV10 (U = 1.7 eV on Mn)", "program": "dft", "known_error": "In our tests on 74 crystals, none a known magnet or with a U, 83 quadrupole couplings lay typically 10% from the measured ones, but small ones can be far off, and in four salts with nearly degenerate d orbitals Fe's Mössbauer splittings were mostly 1.6 to 3 times too large."}, "notes": ["The gradients are for atoms at rest. Vzz is the tensor's principal value of largest size. A coupling is the size of eQVzz/h, for the isotope's tabulated quadrupole moment Q (Stone, IAEA, INDC(NDS)-0833, 2021). A site's number counts its element's sites in the structure's order.", "The gradients are those of the magnetic state, whose order, uneven filling of the orbitals or slight distortion can give a site a gradient or an asymmetry that the structure's symmetry forbids. Where it makes a site's atoms differ, the largest is given. An NQR line leaves out the hyperfine field of that order, which would split it.", "Our tests had no ²H. Where water or a CH₃, NH₃ or NH₄ group turns, a measured coupling is an average, and can be far smaller.", "The remaining notes are on the crystal's structure and ground state.", "In our tests on oxides of divalent Mn or Ni, the gap in r²SCAN with a U was mostly too narrow, by up to 1.8 eV.", "r²SCAN+U+rVV10 can choose the wrong magnetic order, or give one to a crystal that really has none."], "caution": "Some of these results are doubtful; see the notes after them.", "structure": {"cell": {"a": 5.398, "b": 10.329, "c": 7.482, "beta": 108.03}, "sites": [["Mn", "2a", -0.0064, 0.0006, 0.2511], ["Nb", "2a", 0.4914, 0.5026, 0.2309], ["O", "2a", 0.0972, 0.6684, 0.6046], ["O", "2a", 0.108, 0.829, 0.1231], ["O", "2a", 0.278, 0.3652, 0.6804], ["O", "2a", 0.2705, 0.1314, 0.1795], ["O", "2a", 0.2727, 0.5457, 0.0126], ["H", "2a", 0.2002, 0.6545, 0.5202], ["H", "2a", 0.1954, 0.8413, 0.0285], ["H", "2a", 0.189, 0.736, 0.6903], ["H", "2a", 0.2234, 0.7727, 0.2164], ["H", "2a", 0.2343, 0.2767, 0.7025], ["H", "2a", 0.2653, 0.2183, 0.2281], ["H", "2a", 0.2368, 0.1426, 0.0452], ["H", "2a", 0.2785, 0.366, 0.5506], ["F", "2a", 0.219, 0.1077, 0.7901], ["F", "2a", 0.2623, 0.9442, 0.5091], ["F", "2a", 0.2541, 0.3844, 0.3034], ["F", "2a", 0.359, 0.8524, 0.8587], ["F", "2a", 0.3989, 0.6433, 0.3739]], "relaxed_in": "r²SCAN+U+rVV10 (U = 1.7 eV on Mn)", "starting_structure": "a calculated one from the Materials Project"}, "values": {"sites": {"Mn": {"Vzz_1e21_V_per_m2": 1.46, "asymmetry": 0.65, "isotope": "55Mn", "quadrupole_coupling_size_MHz": 11.7, "highest_NQR_line_MHz": 3.27}, "Nb": {"Vzz_1e21_V_per_m2": -12.5, "asymmetry": 0.11, "Vzz_axis": "towards a neighbouring O", "isotope": "93Nb", "quadrupole_coupling_size_MHz": 97.0, "highest_NQR_line_MHz": 16.1}, "O1": {"Vzz_1e21_V_per_m2": -13.9, "asymmetry": 0.75, "isotope": "17O", "quadrupole_coupling_size_MHz": 8.58, "highest_NQR_line_MHz": 2.37}, "O2": {"Vzz_1e21_V_per_m2": -14.0, "asymmetry": 0.75, "isotope": "17O", "quadrupole_coupling_size_MHz": 8.7, "highest_NQR_line_MHz": 2.4}, "O3": {"Vzz_1e21_V_per_m2": -14.2, "asymmetry": 0.76, "isotope": "17O", "quadrupole_coupling_size_MHz": 8.79, "highest_NQR_line_MHz": 2.42}, "O4": {"Vzz_1e21_V_per_m2": -14.4, "asymmetry": 0.75, "isotope": "17O", "quadrupole_coupling_size_MHz": 8.93, "highest_NQR_line_MHz": 2.46}, "O5": {"Vzz_1e21_V_per_m2": -3.26, "asymmetry": 0.19, "isotope": "17O", "quadrupole_coupling_size_MHz": 2.02, "highest_NQR_line_MHz": 0.6}, "H1": {"Vzz_1e21_V_per_m2": 3.79, "asymmetry": 0.12, "isotope": "2H", "quadrupole_coupling_size_MHz": 0.262, "highest_NQR_line_MHz": 0.204}, "H2": {"Vzz_1e21_V_per_m2": 3.76, "asymmetry": 0.12, "isotope": "2H", "quadrupole_coupling_size_MHz": 0.26, "highest_NQR_line_MHz": 0.203}, "H3": {"Vzz_1e21_V_per_m2": 3.76, "asymmetry": 0.13, "isotope": "2H", "quadrupole_coupling_size_MHz": 0.26, "highest_NQR_line_MHz": 0.203}, "H4": {"Vzz_1e21_V_per_m2": 3.86, "asymmetry": 0.13, "isotope": "2H", "quadrupole_coupling_size_MHz": 0.267, "highest_NQR_line_MHz": 0.209}, "H5": {"Vzz_1e21_V_per_m2": 3.9, "asymmetry": 0.1, "isotope": "2H", "quadrupole_coupling_size_MHz": 0.269, "highest_NQR_line_MHz": 0.209}, "H6": {"Vzz_1e21_V_per_m2": 3.84, "asymmetry": 0.11, "isotope": "2H", "quadrupole_coupling_size_MHz": 0.265, "highest_NQR_line_MHz": 0.206}, "H7": {"Vzz_1e21_V_per_m2": 3.91, "asymmetry": 0.12, "isotope": "2H", "quadrupole_coupling_size_MHz": 0.271, "highest_NQR_line_MHz": 0.211}, "H8": {"Vzz_1e21_V_per_m2": 3.81, "asymmetry": 0.13, "isotope": "2H", "quadrupole_coupling_size_MHz": 0.264, "highest_NQR_line_MHz": 0.206}, "F1": {"Vzz_1e21_V_per_m2": 4.29, "asymmetry": 0.93}, "F2": {"Vzz_1e21_V_per_m2": 5.67, "asymmetry": 0.17}, "F3": {"Vzz_1e21_V_per_m2": -4.82, "asymmetry": 0.86}, "F4": {"Vzz_1e21_V_per_m2": 5.0, "asymmetry": 0.67}, "F5": {"Vzz_1e21_V_per_m2": 5.05, "asymmetry": 0.69}}}, "ground_state": {"method": "r²SCAN+U+rVV10", "program": "dft", "energy_above_hull_meV_per_atom": 0, "magnetic_order": "antiferromagnetic"}, "notes_on_the_results": {"notes": ["Among the atoms of Nb, Vzz lies along 2 different directions.", "By Löwdin's projections, Nb's d orbitals hold 2.83 electrons, and dxy + dx²−y² − (dxz + dyz)/2 − dz² is −0.33, with z along the axis of Vzz. These counts move charge from anions to cations, so they compare only between sites with like neighbours, and to about 0.03 electron. A positive imbalance makes Vzz more positive, but uneven p orbitals, which aren't counted, often outweigh it.", "Where the asymmetry is near 1, Vzz's sign and axis say little."]}, "run_times": {"this_property": ["r²SCAN+U+rVV10 single point with electric field gradients (80 atoms, 54 k-points, spin-polarised): 97 s on 16 vCPUs (AMD EPYC).", "r²SCAN+U+rVV10 single point (80 atoms, 54 k-points, spin-polarised): 2.0 min on 16 vCPUs (AMD EPYC).", "Together these used 58 vCPU-minutes."]}}